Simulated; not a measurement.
{"formula": "Ca2CuGa", "space_group": "P2_1/m", "property": "electric field gradients and quadrupole couplings", "method": {"name": "r²SCAN", "program": "dft", "known_error": "In our tests on 74 crystals, 83 quadrupole couplings of various elements lay typically 10% from the measured ones, and within 25% four times in five, though small ones can be far off."}, "notes": ["The gradients are for atoms at rest. Vzz is the tensor's principal value of largest size. A coupling is the size of eQVzz/h, for the isotope's tabulated quadrupole moment Q (Stone, IAEA, INDC(NDS)-0833, 2021). A site's number counts its element's sites in the structure's order."], "caution": "Some of these results are doubtful; see the notes after them.", "structure": {"cell": {"a": 5.71, "b": 4.287, "c": 8.526, "beta": 105.2}, "sites": [["Ca", "2e", 0.2131, 0.25, 0.4278], ["Ca", "2e", 0.7167, 0.25, 0.9287], ["Cu", "2e", 0.1737, 0.25, 0.7766], ["Ga", "2e", 0.6618, 0.25, 0.2783]], "relaxed_in": "r²SCAN", "starting_structure": "a calculated one from the Alexandria database"}, "values": {"sites": {"Ca1": {"Vzz_1e21_V_per_m2": -0.93, "asymmetry": 0.03, "isotope": "43Ca", "quadrupole_coupling_size_MHz": 0.922, "highest_NQR_line_MHz": 0.198}, "Ca2": {"Vzz_1e21_V_per_m2": 1.19, "asymmetry": 0.93, "isotope": "43Ca", "quadrupole_coupling_size_MHz": 1.17, "highest_NQR_line_MHz": 0.228}, "Cu": {"Vzz_1e21_V_per_m2": -4.52, "asymmetry": 0.13, "Vzz_axis": "along b", "isotope": "63Cu", "quadrupole_coupling_size_MHz": 24.0, "highest_NQR_line_MHz": 12.1}, "Ga": {"Vzz_1e21_V_per_m2": 3.15, "asymmetry": 0.04, "isotope": "69Ga", "quadrupole_coupling_size_MHz": 13.0, "highest_NQR_line_MHz": 6.51}}}, "ground_state": {"method": "r²SCAN", "program": "dft", "energy_above_hull_meV_per_atom": 31, "magnetic_order": "none"}, "notes_on_the_results": {"notes": ["By Löwdin's projections, Cu's d orbitals hold 9.75 electrons, and dxy + dx²−y² − (dxz + dyz)/2 − dz² is +0.05, with z along the axis of Vzz. These counts move charge from anions to cations, so they compare only between sites with like neighbours, and to about 0.03 electron. A positive imbalance makes Vzz more positive, but uneven p orbitals, which aren't counted, often outweigh it.", "At Ca1, Ca2 and Ga, a coarser mesh of k-points may change the gradient by up to a quarter, or by 0.04 × 10²¹ V/m² where it is small.", "Where the asymmetry is near 1, Vzz's sign and axis say little."]}, "run_times": {"this_property": ["r²SCAN single point with electric field gradients, 2 runs (8 atoms): 19 s (880 k-points) and 29 s (1,960 k-points) on 16 vCPUs (AMD EPYC).", "r²SCAN single point (8 atoms, 432 k-points): 14 s on 16 vCPUs (AMD EPYC).", "Together these used 17 vCPU-minutes."]}}